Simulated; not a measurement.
{"formula": "Zr7O11N2", "space_group": "P1", "property": "Bader charges", "method": {"name": "r²SCAN, with Bader's analysis of the density", "program": "our DFT code", "known_error": "In our tests on over 100 crystals, our DFT code's and VASP's mean charges of an element differed by 0.01 e in the median, and by about 0.3 e at most, in perchlorates, where our DFT code's match a calculation with all the electrons."}, "notes": ["Sites are numbered by element in the order of the structure's list, and are given only where an element's atoms differ by 0.05 e or more.", "A Bader charge is not an oxidation state: in a salt it's usually smaller, and in an alloy it also counts how the atoms share the space.", "Our own script averages the atoms' charges, and gives any maximum of the density on a bond between two like atoms of a non-metal or metalloid to those atoms.", "The remaining notes are on the crystal's structure and ground state.", "The gap in r²SCAN is typically 20 to 30% too narrow, by our tests."], "values": {"mean_charges_e": {"Zr": 2.63, "O": -1.36, "N": -1.73}, "charges_of_unlike_sites_e": {"Zr1": 2.63, "Zr2": 2.59, "Zr3": 2.69, "Zr4": 2.63, "Zr5": 2.62, "Zr6": 2.7, "Zr7": 2.62, "Zr8": 2.65, "Zr9": 2.62, "Zr10": 2.59, "Zr11": 2.63, "Zr12": 2.59, "Zr13": 2.64, "Zr14": 2.65, "O1": -1.36, "O2": -1.38, "O3": -1.38, "O4": -1.37, "O5": -1.32, "O6": -1.33, "O7": -1.36, "O8": -1.36, "O9": -1.38, "O10": -1.36, "O11": -1.37, "O12": -1.36, "O13": -1.38, "O14": -1.34, "O15": -1.35, "O16": -1.38, "O17": -1.34, "O18": -1.36, "O19": -1.37, "O20": -1.36, "O21": -1.37, "O22": -1.39}, "mean_basin_volumes_Å3": {"Zr": 10.1, "O": 12.3, "N": 14.4}}, "structure": {"cell": {"a": 8.08, "b": 8.09, "c": 8.12, "alpha": 72.8, "beta": 72.28, "gamma": 72.46}, "sites": [["Zr", "1a", 0, 0, 0], ["Zr", "1a", 0.0128, 0.8403, 0.6352], ["Zr", "1a", 0.0834, 0.5769, 0.284], ["Zr", "1a", 0.1568, 0.3866, 0.9206], ["Zr", "1a", 0.2127, 0.1876, 0.5854], ["Zr", "1a", 0.3302, 0.9456, 0.2369], ["Zr", "1a", 0.3958, 0.6948, 0.8932], ["Zr", "1a", 0.4401, 0.5077, 0.5375], ["Zr", "1a", 0.5212, 0.317, 0.1823], ["Zr", "1a", 0.6052, 0.1012, 0.7932], ["Zr", "1a", 0.6917, 0.8857, 0.4111], ["Zr", "1a", 0.7474, 0.702, 0.0441], ["Zr", "1a", 0.8064, 0.491, 0.7146], ["Zr", "1a", 0.893, 0.2254, 0.3389], ["O", "1a", 0.1144, 0.0537, 0.4419], ["O", "1a", 0.1201, 0.144, 0.1164], ["O", "1a", 0.2007, 0.9408, 0.7674], ["O", "1a", 0.2087, 0.8007, 0.1162], ["O", "1a", 0.2517, 0.7353, 0.4468], ["O", "1a", 0.2734, 0.5959, 0.7648], ["O", "1a", 0.2855, 0.4717, 0.0779], ["O", "1a", 0.308, 0.4175, 0.392], ["O", "1a", 0.442, 0.0655, 0.4048], ["O", "1a", 0.4829, 0.1453, 0.0586], ["O", "1a", 0.5147, 0.871, 0.9381], ["O", "1a", 0.5668, 0.7644, 0.2734], ["O", "1a", 0.5793, 0.7004, 0.6296], ["O", "1a", 0.6401, 0.3881, 0.3508], ["O", "1a", 0.6489, 0.351, 0.6932], ["O", "1a", 0.7791, 0.1266, 0.1886], ["O", "1a", 0.8849, 0.7921, 0.1945], ["O", "1a", 0.9213, 0.6901, 0.509], ["O", "1a", 0.9503, 0.5985, 0.8249], ["O", "1a", 0.9504, 0.4746, 0.1572], ["O", "1a", 0.9843, 0.3671, 0.4853], ["O", "1a", 0.9962, 0.263, 0.8232], ["N", "1a", 0.3509, 0.2653, 0.7179], ["N", "1a", 0.6274, 0.5181, 0.9774], ["N", "1a", 0.7751, 0.0211, 0.5471], ["N", "1a", 0.8458, 0.9315, 0.8737]], "relaxed_in": "r²SCAN", "starting_structure": "a calculated one from the Materials Project"}, "ground_state": {"method": "r²SCAN", "program": "our DFT code", "energy_above_hull_meV_per_atom": 36, "magnetic_order": "none"}, "run_times": {"this_property": ["Our DFT code, r²SCAN single point with Bader charges (40 atoms, 96 k-points): 65 s on 16 vCPUs (AMD EPYC)."]}}